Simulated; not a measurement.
{"series": "Loss of NMe2 from Ti(NMe2)ₙ(OH)₄₋ₙ as a radical, in the gas", "what_changes": "the number of NMe2 ligands, n", "about": "These values are gathered from the members' own records, and the series may have further members that aren't given here. A pair of members is compared in the methods that have both. The methods disagree on it if two put it in opposite orders, each by more than any stated margin, and it's otherwise too close to tell if one is within that margin. Signs are counted likewise. A percentage is null where the mean size is within the margin. Agreement between methods doesn't show that they're right.", "quantities": [{"quantity": "the reaction's enthalpy at 298 K, in kJ/mol", "methods_and_checks": ["Single points, in Gaussian bases, on PBE0-D3(BJ) structures, with shared vibrational and spin–orbit terms. CCSD(T) is in a triple-zeta basis, with MP2's correction to quadruple zeta. A member may never have been made. The check that follows covers only the members that are marked as within it. On 30 measured transition metals' bond enthalpies (nearly all to F, Cl or methyl, and none of them to Zr or Hf), ωB97M-V is off by a mean of 18 kJ/mol (4.8%), and passes the marks that were set beforehand."], "members": [{"member": "Ti(NMe2)(OH)3", "note": "ωB97M-V's reaction energy is 29 kJ/mol below CCSD(T)'s 318 (both electronic), so the main value is unsure.", "ωB97M-V": 277.7, "PBE0-D3(BJ)": 282.9, "r²SCAN-D4": 298.6, "ωB97M(2)": 298.9, "CCSD(T)": 306.4}, {"member": "Ti(NMe2)2(OH)2", "note": "ωB97M-V's reaction energy is 31 kJ/mol below CCSD(T)'s 326 (both electronic), so the main value is unsure.", "ωB97M-V": 284.0, "PBE0-D3(BJ)": 287.4, "r²SCAN-D4": 300.0, "ωB97M(2)": 306.7, "CCSD(T)": 315.1}, {"member": "Ti(NMe2)3(OH)", "note": "ωB97M-V's reaction energy is 34 kJ/mol below CCSD(T)'s 351 (both electronic), so the main value is unsure.", "ωB97M-V": 306.3, "PBE0-D3(BJ)": 306.7, "r²SCAN-D4": 317.6, "ωB97M(2)": 331.7, "CCSD(T)": 339.8}, {"member": "Ti(NMe2)4", "note": "ωB97M-V's reaction energy is 34 kJ/mol below CCSD(T)'s 361 (both electronic), so the main value is unsure.", "ωB97M-V": 316.8, "PBE0-D3(BJ)": 316.2, "r²SCAN-D4": 323.8, "ωB97M(2)": 342.7, "CCSD(T)": 350.7}], "agreement": {"margin": 4.0, "all methods": {"on_each_member's_sign": {"agree": 4, "disagree": 0}, "on_each_pair's_order": {"agree": 5, "disagree": 0, "too_close_to_tell": 1}}, "PBE0-D3(BJ) against ωB97M-V": {"on_each_member's_sign": {"agree": 4, "disagree": 0}, "on_each_pair's_order": {"agree": 6, "disagree": 0}, "mean_difference": 2.1, "mean_absolute_difference_as_percent_of_the_mean_size": 0.8, "mean_absolute_difference_in_changes_between_members_as_percent_of_their_mean_size": 14.6}, "r²SCAN-D4 against ωB97M-V": {"on_each_member's_sign": {"agree": 4, "disagree": 0}, "on_each_pair's_order": {"agree": 5, "disagree": 0, "too_close_to_tell": 1}, "mean_difference": 13.8, "mean_absolute_difference_as_percent_of_the_mean_size": 4.7, "mean_absolute_difference_in_changes_between_members_as_percent_of_their_mean_size": 33.2}, "ωB97M(2) against ωB97M-V": {"on_each_member's_sign": {"agree": 4, "disagree": 0}, "on_each_pair's_order": {"agree": 6, "disagree": 0}, "mean_difference": 23.8, "mean_absolute_difference_as_percent_of_the_mean_size": 8.0, "mean_absolute_difference_in_changes_between_members_as_percent_of_their_mean_size": 12.0}, "CCSD(T) against ωB97M-V": {"on_each_member's_sign": {"agree": 4, "disagree": 0}, "on_each_pair's_order": {"agree": 6, "disagree": 0}, "mean_difference": 31.8, "mean_absolute_difference_as_percent_of_the_mean_size": 10.7, "mean_absolute_difference_in_changes_between_members_as_percent_of_their_mean_size": 12.9}}}, {"quantity": "the length of the bond that breaks, in Å", "methods_and_checks": ["Relaxed in PBE0-D3(BJ), in the DFT code. On 33 measured gas-phase bond lengths, PBE0-D3(BJ) is off by a mean of 0.009 Å (0.5%), and passes the marks that were set beforehand."], "members": [{"member": "Ti(NMe2)(OH)3", "PBE0-D3(BJ)": 1.874}, {"member": "Ti(NMe2)2(OH)2", "PBE0-D3(BJ)": 1.886}, {"member": "Ti(NMe2)3(OH)", "PBE0-D3(BJ)": 1.894}, {"member": "Ti(NMe2)4", "PBE0-D3(BJ)": 1.903}]}]}